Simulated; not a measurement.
{"material": "F-43m BN(110) on Pm-3m FeCo(110)", "what": "A dielectric film's permittivity, and the inverse capacitance of its ideal interface, calculated in r²SCAN+rVV10", "check_against_measurements": "The interface capacitance from this method failed its check against measurements, so it is only an ideal, abrupt interface's and shouldn't be taken for a real device's. On six measured capacitors it did worse than guessing, being about 60 m²/F too low for two of amorphous Al₂O₃, for which sapphire stood in, and from 7 too low to 9 too high for the others. The permittivities were far better than guessing, but also missed the bars that were set beforehand: the static one through a few crystals with soft modes, and the electronic one narrowly.", "cell": {"method": "Both lattices are from r²SCAN+rVV10 in VASP, and the electrode is strained to fit the film. This is the pair's smallest fit, whose faces needn't be those that would grow. The learned potential PET-MAD, with D3's dispersion, relaxed 32 placings and chose the endings and how the two lie. The potential has no spin, so it held the electrode rigid, with stand-ins for any Fe or Co. r²SCAN+rVV10 in our DFT code then relaxed the stack to 0.01 eV/Å, within any symmetry that it nearly had, and with the electrode's last 3 Å held where that potential left it. In DFT the electrode started as a ferromagnet. It wasn't searched for unstable modes, and nothing tests whether the two would react.", "film": {"bulk_lattice_lengths_A": [3.611, 3.611, 3.611], "atoms": 136, "thickness_between_outer_atoms_A": 20.4, "plane_at_the_interface_before_relaxing": "4 B and 4 N"}, "electrode": {"bulk_lattice_lengths_A": [2.828, 2.828, 2.828], "atoms": 30, "thickness_between_outer_atoms_A": 7.8, "plane_at_the_interface_before_relaxing": "3 Fe and 3 Co", "strain_in_the_plane": "+4.2% and +4.2%"}, "shortest_distance_across": "2.02 Å, from the electrode's Fe to the film's N"}, "definitions": "The permittivity is along the film's normal. For a film of thickness t, 1/C per area is t/(ε ε₀) plus this one interface's inverse capacitance, and a capacitor's other interface adds its own. t counts from where the film would begin if all its atoms had the density of its middle, and each Å by which that plane is moved into the film adds 11.29/ε m²/F. A negative value only means that the film acts thinner than t. The added oxide thickness is the same quantity in Å of SiO₂. The electrode's imperfect screening is included. A small part of that, the Fermi level's rise within its bands, was worked out from its levels outside the program. Here t counts from 1.13 Å above the electrode's highest atom. Our DFT code's own output counts t from the input's dielectric_boundary, midway between the two sides, and lacks that small part, so it prints another value.", "with_relaxed_ions": {"method": "r²SCAN+rVV10, on 5×4 k-points with 0.15 eV of Gaussian smearing. A charged sheet over the film draws in 3×10¹² electrons per cm², and the values come from a straight line through the potential's change in the film. The ions relax in its field, at 0 K, with the film free along its normal and in shear but clamped in its plane. Constant forces cancel those that the first relaxation left.", "program": "Our DFT code (PAW, 500 eV)", "known_error": "The permittivity was a median of 4% from measurements at room temperature, on 39 crystals, but four of the five measured above 30 came out 18 to 110% too high. The inverse capacitance failed its check, and in trials on about 40 stacks a thicker film, a tighter relaxation or an electrode's finer k-mesh moved it by up to 0.8 m²/F, but for one that then fell into another structure.", "moment_of_the_cell_bohr_magnetons": 72.1, "errors_from_the_lines_bend_and_any_leak_alone": {"permittivity": 0.03, "inverse_capacitance_m2_per_F": 0.07}, "static_permittivity": 7.14, "inverse_interface_capacitance_m2_per_F": -1.6, "added_oxide_thickness_A": -0.6}, "with_frozen_ions": {"method": "r²SCAN+rVV10, on 5×4 k-points with 0.15 eV of Gaussian smearing. A charged sheet over the film draws in 3×10¹² electrons per cm², and the values come from a straight line through the potential's change in the film. The ions are frozen.", "program": "Our DFT code (PAW, 500 eV)", "known_error": "The permittivity was 5% too high on average, against 36 measured crystals. This inverse capacitance wasn't compared with measurements. A k-mesh twice as fine moved it by up to 0.3 m²/F on ten electrodes. VASP repeated it within 0.5 on five of the six stacks that had a value in both codes.", "moment_of_the_cell_bohr_magnetons": 72.1, "errors_from_the_lines_bend_and_any_leak_alone": {"permittivity": 0.02, "inverse_capacitance_m2_per_F": 0.1}, "electronic_permittivity": 4.48, "inverse_interface_capacitance_m2_per_F": -1.4, "added_oxide_thickness_A": -0.5}, "bulk_crystal": {"method": "The dielectric response of the film's bulk crystal in r²SCAN+rVV10, along the film's normal, at 0 K and in a fixed cell", "program": "our DFT code", "known_error": "Against measurements, the electronic value was 5% too high on average (41 crystals). The static one was a median of 5% off (43), but up to 60% too high where a mode is soft, and over three times too high in rutile.", "pressure_at_this_lattice_GPa": -1.2, "static_permittivity": 6.94, "electronic_permittivity": 4.47}, "structure": {"about": "As relaxed above. The first 136 atoms are the film's.", "cell_in_the_plane_A": [[5.106, 0.0], [0.0, 7.221]], "symbols": "B N B N B N B N B N B N B N B N B N B N B N B N B N B N B N B N B N B N B N B N B N B N B N B N B N B N B N B N B N B N B N B N B N B N B N B N B N B N B N B N B N B N B N B N B N B N B N B N B N B N B N B N B N B N B N B N B N B N B N B N B N B N B N B N B N B N B N B N Fe Co Fe Co Fe Co Fe Co Fe Co Fe Co Fe Co Fe Co Fe Co Fe Co Fe Co Fe Co Fe Co Fe Co Fe Co", "positions_A": "4.92 6.99 35.75; 1.09 2.72 35.96; 1.09 1.75 34.75; 4.92 0.88 34.72; -0.18 3.56 33.40; 1.09 2.66 33.41; 1.09 1.76 32.14; -0.18 0.86 32.14; -0.18 3.57 30.86; 1.09 2.67 30.86; 1.09 1.76 29.59; -0.18 0.86 29.59; -0.18 3.57 28.31; 1.09 2.67 28.31; 1.09 1.76 27.04; -0.18 0.86 27.04; -0.18 -0.04 25.76; 1.09 2.67 25.76; 1.09 1.76 24.49; -0.18 0.86 24.49; -0.18 3.57 23.21; 1.09 2.67 23.21; 1.09 1.76 21.94; -0.18 0.86 21.94; -0.18 -0.04 20.66; 1.09 2.67 20.66; 1.09 1.76 19.39; -0.18 0.86 19.39; -0.18 -0.04 18.11; 1.10 2.66 18.11; 1.09 1.74 16.81; -0.18 0.86 16.82; -0.16 7.09 15.64; 1.06 2.70 15.63; 4.92 3.38 35.75; 1.09 6.33 35.96; 1.09 5.36 34.75; 4.92 4.49 34.72; -0.18 7.17 33.40; 1.09 6.27 33.41; 1.09 5.38 32.14; -0.18 4.47 32.14; -0.18 7.18 30.86; 1.09 6.28 30.86; 1.09 5.37 29.59; -0.18 4.47 29.59; -0.18 7.18 28.31; 1.09 6.28 28.31; 1.09 5.37 27.04; -0.18 4.47 27.04; -0.18 3.57 25.76; 1.09 6.28 25.76; 1.09 5.37 24.49; -0.18 4.47 24.49; -0.18 7.18 23.21; 1.09 6.28 23.21; 1.09 5.37 21.94; -0.18 4.47 21.94; -0.18 3.57 20.66; 1.09 6.28 20.66; 1.09 5.37 19.39; -0.18 4.47 19.39; -0.18 3.56 18.12; 1.09 6.28 18.11; 1.10 5.37 16.83; -0.18 4.50 16.83; 4.89 3.49 15.65; 1.13 6.29 15.53; 2.37 6.99 35.75; 3.65 2.72 35.96; 3.65 1.75 34.75; 2.37 0.88 34.72; 2.37 3.56 33.40; 3.65 2.66 33.41; 3.65 1.76 32.14; 2.37 0.86 32.14; 2.37 3.57 30.86; 3.65 2.67 30.86; 3.65 1.76 29.59; 2.37 0.86 29.59; 2.37 3.57 28.31; 3.65 2.67 28.31; 3.65 1.76 27.04; 2.37 0.86 27.04; 2.37 -0.04 25.76; 3.65 2.67 25.76; 3.65 1.76 24.49; 2.37 0.86 24.49; 2.37 3.57 23.21; 3.65 2.67 23.21; 3.65 1.76 21.94; 2.37 0.86 21.94; 2.37 -0.04 20.66; 3.65 2.67 20.67; 3.65 1.76 19.39; 2.37 0.86 19.39; 2.37 -0.05 18.11; 3.65 2.66 18.12; 3.63 1.74 16.82; 2.37 0.85 16.82; 2.41 7.10 15.62; 3.60 2.70 15.66; 2.37 3.38 35.75; 3.65 6.33 35.96; 3.65 5.36 34.75; 2.37 4.49 34.72; 2.37 7.17 33.40; 3.65 6.27 33.41; 3.65 5.38 32.14; 2.37 4.47 32.14; 2.37 7.18 30.86; 3.65 6.28 30.86; 3.65 5.37 29.59; 2.37 4.47 29.59; 2.37 7.18 28.31; 3.65 6.28 28.31; 3.65 5.37 27.04; 2.37 4.47 27.04; 2.37 3.57 25.76; 3.65 6.28 25.76; 3.65 5.37 24.49; 2.37 4.47 24.49; 2.37 7.18 23.21; 3.65 6.28 23.21; 3.65 5.37 21.94; 2.37 4.47 21.94; 2.37 3.57 20.67; 3.65 6.28 20.66; 3.65 5.37 19.39; 2.37 4.47 19.39; 2.37 3.56 18.12; 3.65 6.28 18.11; 3.65 5.37 16.83; 2.37 4.51 16.84; 2.34 3.51 15.68; 3.70 6.28 15.55; 2.85 2.58 6.00; 0.30 2.58 6.00; 4.55 1.37 7.91; 3.70 3.78 7.91; 2.85 2.57 9.87; 0.29 2.57 9.87; 4.56 1.36 11.85; 3.71 3.78 11.82; 2.94 2.57 13.75; 0.38 2.63 13.70; 4.55 4.98 6.00; 2.00 4.98 6.00; 1.15 3.78 7.91; 0.30 6.19 7.91; 4.55 4.98 9.86; 2.00 4.99 9.86; 1.16 3.79 11.82; 0.27 6.19 11.83; 4.42 4.98 13.80; 1.91 4.96 13.74; 1.15 0.17 6.00; 3.70 0.17 6.00; 2.85 6.19 7.91; 2.00 1.37 7.91; 1.14 0.17 9.87; 3.70 0.17 9.87; 2.82 6.19 11.82; 2.01 1.37 11.81; 1.14 0.18 13.73; 3.64 0.15 13.75"}, "run_times": ["structure search with the learned potential PET-MAD and D3 (166 atoms): 707 s on 16 vCPUs (AMD EPYC).", "r²SCAN+rVV10 relaxation of the stack in our DFT code (166 atoms): 554 s on 32 vCPUs (AMD EPYC).", "r²SCAN+rVV10 gating of the stack with frozen ions in our DFT code (166 atoms): 764 s on 32 vCPUs (AMD EPYC).", "r²SCAN+rVV10 gating of the stack with relaxed ions in our DFT code (166 atoms): 3,025 s on 60 vCPUs (Intel Xeon).", "r²SCAN+rVV10 dielectric response of the bulk crystal in our DFT code (2 atoms): 13 s on 16 vCPUs (AMD EPYC)."]}